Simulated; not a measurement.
{"film": "amorphous InGaZnO₄", "defect": "an oxygen vacancy", "method": "Plane-wave PAW DFT in VASP 6.6.1, with the potentials In_d, Ga_d_GW, Zn, O and H, at 450 eV, in a periodic amorphous cell of about 72 metal atoms, made self-consistent at the one k-point (¼, ¼, ¼). Each run begins with a rough one in PBEsol, which in a charged cell gives a BRMIX warning, as it starts from neutral atoms. Every run is a single point at a structure that r²SCAN relaxed in our DFT code, in a cell that a learned potential had quenched. A defect's structure is a minimum from a search about one site. It needn't be the lowest there, nor its charge the stable one. The cell has one defect for about 100 O, and a uniform background cancels any charge. Its O are matched to the perfect film's by the least movement, which also names any vacant site, and a distance from the defect is from the nearest of that site and its H. The O K edge is the absorption of X-rays by one O's 1s electron, in the dipole approximation, as the mean of three polarisations. The cell is made self-consistent, without spin, with a whole 1s electron or half of one taken from that O and from the cell, in the meta-GGA r²SCAN or LAK. With that density held, the empty levels are found at four special k-points. A line's energy is its level, plus the cost in total energy of the whole hole in the same functional, plus one constant for each method, which puts crystalline ZnO's highest peak at 537.6 eV, the median of seven published spectra, which span 1.1 eV. Lines are Gaussians, 1 eV wide at half height, and there are no vibrations or excitations of a second electron. Everything is for 528 to 548 eV. The edge is where the cross-section first reaches 0.25 Mb, the mean energy is weighted by it, and a peak is a maximum that stands out by 3% of the highest. An initial-state shift is the depth of r²SCAN's 1s level with no hole, less the mean in the perfect cell. For that, the levels of the half of the atoms that lie furthest from the defect are aligned with the perfect cell's. The O is the hydroxyl's, or at a vacancy the one within 4 Å whose level the vacancy changes most, up or down. It's compared with the O at the same site of the perfect film. A film's spectrum would be the mean over all its O. The initial-state shifts aren't corrected for the charged defect's periodic images or background. In, Ga and Zn count as bonded to O within 2.65, 2.35 and 2.5 Å, and to H within 2.45, 2.2 and 2.25, and H to O within 1.3.", "film's_making": "The film is modelled by 8 cubic, periodic and stoichiometric cells of 168 atoms, with no surface and no hydrogen of their own. A learned potential cooled each from a melt, at 10 K/ps from 1,900 to 700 K, at no pressure. r²SCAN relaxed the cells to zero pressure, though a cube keeps a shear stress of about 1 GPa, and aged them: it put a vacancy (neutral, and +2) or a proton at each O, or a hydride beside each metal atom, relaxed, undid that and relaxed again, and kept any form that was over 0.04 eV lower with no O–O or metal–metal bond. A wider search can still find lower ones. A sputtered or ALD film isn't made so, and its structure may differ.", "known_errors": "At three sites in r²SCAN with a whole hole, a 3×3×3 mesh in place of the four k-points changed the cross-section by 1% on average, and moved the edge and peaks by at most 0.1 eV, though a faint peak can come or go. No larger cell was tried, and no second code has repeated a spectrum.", "lab_check": "Six measured peaks of crystalline β-Ga₂O₃, In₂O₃ and Mg(OH)₂ were compared with our nearest ones. On the scale that we had fixed beforehand, from the highest peaks of ZnO and MgO, r²SCAN's with a whole hole were 1.0 eV off on average, or 30% of the peaks' spacing, which misses our bar of 15%. That matched different peaks of MgO, so after seeing the spectra we set the scale here on ZnO alone. On it the miss is 0.5 eV (15%) with a whole hole in either functional, which is no fresh test. Half a hole does as well on the oxides, but gives no separate first peak in the hydroxide. The heights weren't checked, and we found no measured spectrum of a film like these or of a defect.", "series": "O K edges: oxygen vacancies in amorphous InGaZnO₄", "cell": {"name": "cell 8, site 126", "atoms_with_no_defect": "In24 Ga24 Zn24 O96", "side_Å": 12.92, "film's_density_g/cm³": 5.84}, "charge": "+2", "metals_about_the_vacant_site_in_the_perfect_film": "GaZn2", "atoms_within_4_Å_of_the_defect_or_described_below,_by_their_numbers_in_this_cell,_xyz_in_Å": "the vacant site: 0.00 0.00 0.00; O 83: 0.49 0.80 -1.67; Zn 66: 0.39 -1.33 -1.43; Zn 56: 1.60 1.24 -0.25; O 87: 1.40 -1.17 1.77; Ga 43: -0.25 -0.80 2.45; O 127: -1.64 -1.56 1.55; O 88: -0.44 0.97 2.57; Ga 33: -1.26 0.86 -2.43; O 73: -1.36 -1.00 -2.34; O 148: 0.29 -2.95 -0.36; O 144: 1.91 2.11 1.41; O 108: 3.28 0.16 -0.14; O 143: -2.17 2.18 -1.65; O 94: 1.84 -1.21 -2.78; In 18: 3.01 0.06 2.21; O 113: -3.33 1.15 1.24; Ga 37: 0.72 2.38 2.86; Zn 61: -2.09 2.03 2.44; In 17: 1.51 -3.21 1.39; Zn 53: -1.41 -3.44 0.83; Zn 52: -2.80 -2.23 -1.76", "about_this_form": ["The film doesn't go back once this defect is undone, so its changes include a lasting rearrangement."], "O": "atom 83", "is": "the most changed O within 4 Å", "neighbours_(and_how_many_O_each_metal_has)": "Zn at 1.85 Å (3 O), Ga at 1.92 Å (4 O), Zn at 2.14 Å (4 O), In at 2.41 Å (6 O)", "from_the_defect_Å": 1.92, "in_the_perfect_film": "Ga at 1.86 Å (4 O), Zn at 1.93 Å (4 O), In at 2.11 Å (5 O)", "moved_from_there_Å": 0.85, "initial-state_shift_in_r²SCAN_eV": 0.35, "of_which_the_change_from_the_perfect_film_eV": 0.92, "absorption_in_the_perfect_film": {"cross-section_in_Mb_at_every_0.5_eV_from_528_eV": {"r²SCAN, whole hole": "0.00 0.00 0.00 0.00 0.01 0.04 0.10 0.23 0.43 0.66 0.80 0.74 0.65 0.66 0.71 0.75 0.85 0.85 0.72 0.67 0.70 0.67 0.59 0.51 0.45 0.41 0.41 0.42 0.44 0.45 0.47 0.48 0.46 0.49 0.53 0.54 0.54 0.48 0.41 0.40 0.42", "r²SCAN, half a hole": "0.00 0.00 0.00 0.01 0.03 0.07 0.15 0.26 0.42 0.63 0.76 0.72 0.65 0.67 0.72 0.79 0.92 0.94 0.87 0.88 0.88 0.82 0.76 0.66 0.56 0.50 0.49 0.52 0.52 0.53 0.54 0.54 0.55 0.57 0.62 0.66 0.61 0.51 0.47 0.49 0.51", "LAK, whole hole": "0.00 0.00 0.00 0.00 0.01 0.04 0.11 0.27 0.48 0.69 0.75 0.66 0.61 0.65 0.71 0.78 0.85 0.78 0.67 0.64 0.66 0.63 0.56 0.48 0.43 0.40 0.41 0.42 0.43 0.44 0.47 0.48 0.46 0.49 0.52 0.54 0.53 0.46 0.39 0.38 0.40"}, "peaks_in_eV_(and_Mb)": {"r²SCAN, whole hole": "533.0 (0.80), 536.2 (0.88), 545.7 (0.55)", "r²SCAN, half a hole": "533.1 (0.77), 536.3 (0.95), 545.5 (0.66)", "LAK, whole hole": "532.8 (0.76), 536.0 (0.85), 545.7 (0.54)"}, "edge_eV": {"r²SCAN, whole hole": 531.56, "r²SCAN, half a hole": 531.44, "LAK, whole hole": 531.45}, "mean_energy_eV": {"r²SCAN, whole hole": 538.95, "r²SCAN, half a hole": 539.15, "LAK, whole hole": 538.9}}, "absorption_with_the_defect": {"cross-section_in_Mb_at_every_0.5_eV_from_528_eV": {"r²SCAN, whole hole": "0.00 0.00 0.00 0.00 0.00 0.01 0.04 0.11 0.29 0.67 1.11 1.19 0.93 0.66 0.51 0.55 0.63 0.67 0.70 0.72 0.70 0.65 0.62 0.55 0.51 0.54 0.54 0.50 0.50 0.57 0.64 0.64 0.55 0.49 0.42 0.36 0.35 0.36 0.36 0.34 0.31", "r²SCAN, half a hole": "0.00 0.00 0.00 0.00 0.00 0.02 0.06 0.13 0.28 0.58 1.04 1.33 1.11 0.70 0.58 0.64 0.67 0.69 0.71 0.77 0.82 0.87 0.81 0.71 0.68 0.67 0.62 0.59 0.61 0.67 0.77 0.76 0.69 0.60 0.49 0.45 0.44 0.44 0.43 0.39 0.38", "LAK, whole hole": "0.00 0.00 0.00 0.00 0.00 0.02 0.07 0.17 0.42 0.84 1.16 1.06 0.78 0.57 0.49 0.54 0.59 0.62 0.63 0.65 0.64 0.61 0.59 0.54 0.51 0.54 0.53 0.50 0.51 0.58 0.64 0.62 0.54 0.48 0.41 0.35 0.33 0.34 0.34 0.32 0.30"}, "peaks_in_eV_(and_Mb)": {"r²SCAN, whole hole": "533.3 (1.21), 537.6 (0.72), 543.2 (0.65)", "r²SCAN, half a hole": "533.5 (1.33), 538.5 (0.87), 543.2 (0.78)", "LAK, whole hole": "533.1 (1.17), 537.7 (0.66), 543.2 (0.64)"}, "edge_eV": {"r²SCAN, whole hole": 531.92, "r²SCAN, half a hole": 531.92, "LAK, whole hole": 531.71}, "mean_energy_eV": {"r²SCAN, whole hole": 538.8, "r²SCAN, half a hole": 539.06, "LAK, whole hole": 538.71}}, "change_from_the_perfect_film_eV": {"edge": {"r²SCAN, whole hole": 0.36, "r²SCAN, half a hole": 0.48, "LAK, whole hole": 0.27}, "mean energy": {"r²SCAN, whole hole": -0.15, "r²SCAN, half a hole": -0.09, "LAK, whole hole": -0.19}}, "run_times": ["r²SCAN ground state, with core levels and field gradients, in VASP, 2 runs (167 to 168 atoms): 492 to 657 s each on 16 vCPUs (AMD EPYC).", "r²SCAN single point with a core hole, and its absorption at that density, in VASP, 2 runs (167 to 168 atoms): 1,826 to 3,759 s each on 16 vCPUs (AMD EPYC, Intel Xeon).", "r²SCAN single point with half a core hole, and its absorption at that density, in VASP, 2 runs (167 to 168 atoms): 1,673 to 2,411 s each on 16 vCPUs (AMD EPYC).", "LAK single point with a core hole, and its absorption at that density, in VASP, 2 runs (167 to 168 atoms): 2,035 to 2,120 s each on 16 vCPUs (Intel Xeon).", "LAK ground state, with core levels and field gradients, in VASP, 2 runs (167 to 168 atoms): 723 to 1,145 s each on 16 vCPUs (AMD EPYC)."]}